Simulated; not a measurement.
{"formula": "Na3Sc3CrSe8", "space_group": "R-3m", "property": "relaxed structure and formation energy", "method": {"name": "r²SCAN", "program": "dft", "known_error": "On magnetic metals in our tests, it missed measured formation enthalpies by 0.08 eV per atom and volumes by 2% on average. Its competing phases and elements may have used any of our builds. Put on one zero, their energies agreed within 0.13 meV per atom in nine of ten, but about one magnetic run in fifty ended in another state."}, "notes": ["A learned potential took the relaxation's first steps, and DFT finished it. No distortion of lower symmetry was looked for, except any that an order of spins or orbitals brings, so the crystal may be unstable against one.", "The hull is built from a list of measured and predicted phases of these elements, in the same method. Most of those were relaxed by a learned potential and then loosely by DFT, which in a few left the potential's cell as it was.", "In our tests the cohesive energies of 22 transition metals missed by 0.4 eV per atom on average, and a compound carries its elements' errors in proportion.", "The states at the Fermi level are averaged over about 0.1 eV.", "A label such as Se1 counts that element's sites, in the structure's order.", "Our list of phases has no other structure of this formula, so none was compared.", "Without a U, r²SCAN can turn an insulating sulfide or selenide with moments into a metal, as r²SCAN did GaV₄S₈ in our tests, though most such metals had no gap in HSE06 either.", "r²SCAN can give a metal moments that are too large, or that the real one lacks, and can choose the wrong order."], "caution": "Some of these results are doubtful; see the notes after them.", "structure": {"cell": {"a": 7.615, "c": 21.247}, "sites": [["Na", "9d", 0.5, 0, 0.5], ["Sc", "9e", 0.5, 0, 0], ["Cr", "3a", 0, 0, 0], ["Se", "6c", 0, 0, 0.2597], ["Se", "18h", 0.1601, 0.8399, 0.0705]], "relaxed_in": "r²SCAN", "before_relaxation": {"source": "a calculated one from the Alexandria database", "space_group": "R-3m", "cell": {"a": 7.628, "c": 21.572}, "sites": [["Na", "9d", 0.5, 0, 0.5], ["Sc", "9e", 0.5, 0, 0], ["Cr", "3a", 0, 0, 0], ["Se", "6c", 0, 0, 0.2602], ["Se", "18h", 0.1591, 0.8409, 0.0697]]}}, "values": {"formation_energy_eV_per_atom": -1.564, "energy_above_hull_meV_per_atom": 50, "cohesive_energy_eV_per_atom": 4.16, "band_gap_eV": 0.0, "states_at_fermi_level_per_eV_per_atom": 0.24, "unenhanced_sommerfeld_coefficient_mJ_per_K2_per_mol_of_atoms": 0.57, "density_g_per_cm3": 4.14, "volume_Å3_per_atom": 23.71, "magnetic_order": "antiferromagnetic", "kind_of_order_is_decided_in_this_method": false, "net_moment_μB_per_formula_unit": 0.0, "dimensions_of_bonding": 3, "is_polar": false, "nearest_neighbours_Å": {"Cr–Se": 2.59, "Sc–Se": 2.7, "Na–Se": 2.96}, "neighbours": {"Na": "6 Se (2 at 2.96 and 4 at 2.97 Å) [NaSe₆ octahedron, angles 76 to 104°]", "Sc": "6 Se at 2.70 Å [ScSe₆ octahedron, angles 86 to 94°]", "Cr": "6 Se at 2.59 Å [CrSe₆ octahedron]", "Se1": "3 Sc at 2.70 Å and 3 Na at 2.96 Å", "Se2": "1 Cr at 2.59 Å, 2 Sc at 2.70 Å and 2 Na at 2.97 Å"}, "shortest_distances_of_other_pairs_Å": {"Na–Na": 3.81, "Sc–Sc": 3.81, "Sc–Cr": 3.81}, "lowest_mixture_of_other_formulas": [{"formula": "NaScSe2", "space_group": "R-3m", "share_of_atoms": 0.8, "formation_energy_eV_per_atom": -1.843, "structure_is_by_analogy": true}, {"formula": "Cr2Se3", "space_group": "R-3", "share_of_atoms": 0.167, "formation_energy_eV_per_atom": -0.834, "structure_is_from": "the Materials Project"}, {"formula": "Se", "share_of_atoms": 0.033}], "energy_above_that_mixture_meV_per_atom": 50}, "notes_on_the_results": {"notes": ["Through its 6 Se, Na shares edges with 4 Na, 4 Sc and 2 Cr, and corners with 6 Sc. Through its 6 Se, Sc shares edges with 4 Na, 4 Sc and 2 Cr, and corners with 6 Na. Through its 6 Se, Cr shares edges with 6 Na and 6 Sc.", "The formation energy is relative to bcc Na, hcp Sc (ferromagnetic in r²SCAN, unlike the real metal; the moments lower that metal by about 40 meV per Sc atom), antiferromagnetic bcc Cr and trigonal Se.", "The magnetic order is undecided, since the lowest states are too close to rank with confidence.", "Its Fermi level lies about 0.4 eV below a gap of about 1.4 eV, with 2 holes between them for every 30 atoms."]}, "run_times": {"relaxation_and_ground_state": ["The learned potential PET-OMat, first guess at the structure, which DFT may not use (15 atoms): 7 s on 4 vCPUs (AMD EPYC).", "r²SCAN single point, 4 runs (15 atoms): from 13 s (50 k-points, spin-polarised, light settings) to 19 s (100 k-points, spin-polarised, light settings) on 4 vCPUs (Intel Xeon), summing to 62 s.", "r²SCAN single point, 12 runs (spin-polarised): from 8 s (15 atoms, 128 k-points, light settings) to 55 s (30 atoms, 200 k-points) on 16 vCPUs (Intel Xeon), summing to 5.2 min.", "r²SCAN relaxation (15 atoms, 5×5×5 k-mesh, spin-polarised, 5 steps): 13 s on 16 vCPUs (Intel Xeon).", "r²SCAN single point with band energies (30 atoms, 200 k-points, bands at 48 k-points, spin-polarised): 1.7 min on 16 vCPUs (Intel Xeon).", "Together these used 2.0 vCPU-hours."]}}